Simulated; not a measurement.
{"formula": "LaAu5Zn", "space_group": "I-4m2", "property": "Bader charges", "method": {"name": "r²SCAN, with Bader's analysis of the density", "program": "our DFT code", "known_error": "In our tests on over 100 crystals, our DFT code's and VASP's mean charges of an element differed by 0.01 e in the median, and by about 0.3 e at most, in perchlorates, where our DFT code's match a calculation with all the electrons."}, "notes": ["Sites are numbered by element in the order of the structure's list, and are given only where an element's atoms differ by 0.05 e or more.", "A Bader charge is not an oxidation state: in a salt it's usually smaller, and in an alloy it also counts how the atoms share the space.", "Our own script averages the atoms' charges, and gives any maximum of the density on a bond between two like atoms of a non-metal or metalloid to those atoms.", "Electrons between the atoms, as in an electride, count as an atom's unless the density has a maximum there.", "The values leave out spin–orbit coupling."], "structure": {"cell": {"a": 7.16, "c": 5.345}, "sites": [["La", "2a", 0, 0, 0], ["Au", "2c", 0, 0.5, 0.25], ["Au", "8g", 0.3041, 0.3041, 0], ["Zn", "2d", 0, 0.5, 0.75]], "relaxed_in": "r²SCAN", "starting_structure": "a calculated one, made by putting other elements into a structure from the Materials Project or the Crystallography Open Database and relaxing it with the learned potential PET-OMat"}, "values": {"mean_charges_e": {"La": 1.73, "Au": -0.47, "Zn": 0.6}, "charges_of_unlike_sites_e": {"Au1": -0.28, "Au2": -0.51}, "mean_basin_volumes_Å3": {"La": 20.2, "Au": 20.8, "Zn": 12.8}}, "ground_state": {"method": "r²SCAN", "program": "our DFT code", "energy_above_hull_meV_per_atom": 2, "magnetic_order": "none"}, "run_times": {"this_property": ["Our DFT code, r²SCAN single point with Bader charges (7 atoms, 9×9×9 k-mesh): 34 s on 4 vCPUs (AMD EPYC)."]}}